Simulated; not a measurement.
{"formula": "Zn2WMoN4", "space_group": "P-6m2", "property": "dielectric response", "method": {"name": "r²SCAN perturbation theory, at 0 K", "program": "dft"}, "notes": ["In our tests on crystals that have gaps under 1.5 eV and no Pb or Bi, the electronic permittivity was up to 40% off.", "The indices and the reflectance, at normal incidence, hold well below the gap and above the vibrations, and the polarisability is by Clausius and Mossotti's relation. A single permittivity is a mean over directions, and the single index and the reflectance follow from the mean electronic permittivity. The principal indices are listed lowest first, and the birefringence is their spread.", "Tensors have x along a and y in the plane of a and b, and a Born tensor is that of the atom at its site's listed position, with a row for each direction of the field. An element's sites are numbered in the structure's order.", "The listed frequencies are harmonic, at Γ and transverse, with each degenerate set given once. Stability away from Γ wasn't calculated.", "The static permittivity is for a cell that keeps its shape, so it leaves out any part from a piezoelectric strain.", "The values leave out spin–orbit coupling."], "caution": "Some of these results are doubtful; see the notes after them.", "structure": {"cell": {"a": 2.904, "c": 10.731}, "sites": [["Zn", "2g", 0, 0, 0.2511], ["W", "1c", "1/3", "2/3", 0], ["Mo", "1f", "2/3", "1/3", 0.5], ["N", "2h", "1/3", "2/3", 0.3797], ["N", "2i", "2/3", "1/3", 0.1209]], "relaxed_in": "r²SCAN", "starting_structure": "a calculated one from the Open Quantum Materials Database"}, "values": {"static_permittivity": 30.1, "electronic_permittivity": 12.7, "ionic_permittivity": 17.3, "refractive_index": 3.57, "principal_refractive_indices": [3.006, 3.82, 3.82], "birefringence": 0.813, "reflectance_below_the_gap": 0.316, "electronic_polarisability_Å3_per_formula_unit": 14.9, "static_permittivity_tensor": [[36.1, 0, 0], [0, 36.1, 0], [0, 0, 18.0]], "electronic_permittivity_tensor": [[14.6, 0, 0], [0, 14.6, 0], [0, 0, 9.04]], "born_charges_e": [{"site": "Zn", "mean": 2.94, "tensor": [[2.57, 0, 0], [0, 2.57, 0], [0, 0, 3.67]]}, {"site": "W", "mean": 1.55, "tensor": [[1.81, 0, 0], [0, 1.81, 0], [0, 0, 1.02]]}, {"site": "Mo", "mean": 1.2, "tensor": [[1.46, 0, 0], [0, 1.46, 0], [0, 0, 0.67]]}, {"site": "N1", "mean": -2.07, "tensor": [[-2.03, 0, 0], [0, -2.03, 0], [0, 0, -2.15]]}, {"site": "N2", "mean": -2.23, "tensor": [[-2.17, 0, 0], [0, -2.17, 0], [0, 0, -2.36]]}], "infrared_active_frequencies_cm-1": [61, 97, 172, 235, 501, 524, 648, 736], "permittivity_that_each_adds": [1.04, 11.3, 0.1, 2.28, 0.6, 1.35, 0.63, 0.0], "other_optical_frequencies_cm-1": [79, 246, 472, 486, 722, 741], "highest_polar_longitudinal_frequency_cm-1": 737}, "ground_state": {"method": "r²SCAN", "program": "dft", "energy_above_hull_meV_per_atom": 51, "magnetic_order": "none"}, "notes_on_the_results": {"notes": ["The k-mesh may be coarse for the vibrations. It wasn't refined further, since a small error in their forces would change the static permittivity by under 4%.", "Of the 17.3 that the ions add to the mean permittivity, 11.3 comes from the vibration at 97 cm⁻¹ (kinetic energy 64% Zn and 26% Mo) and 2.28 from that at 235 cm⁻¹ (65% Zn and 23% Mo). The lowest vibration that adds 0.1 or more is at 61 cm⁻¹ (44% W, 32% Mo and 16% N), and adds 1.04. The polar vibrations' mean frequency, weighted by what each adds and taken over inverse squares, is 106 cm⁻¹.", "The lowest optical vibration's kinetic energy is 44% W, 32% Mo and 16% N, and the highest one's 100% N.", "The remaining notes are on the crystal's structure and ground state.", "In r²SCAN, a gap as narrow as this crystal's is often half the real one, or less."], "on_the_method": {"known_error": "In our tests against measurements, in r²SCAN, electronic permittivities over 5, in transition metals' compounds, were typically 16% too high (12 crystals), and static ones from 20 to 40 were 16% off (20, mostly measured at room temperature)."}}, "run_times": {"this_property": ["r²SCAN DFPT Γ-point phonons, permittivity and Born charges with their ground state (8 atoms, 243 k-points, further k-points of its own for the field's response): 23 s on 16 vCPUs (Intel Xeon)."]}}